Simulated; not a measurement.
{"formula": "AcNiSb", "space_group": "P6_3/mmc", "property": "relaxed structure and formation energy", "method": {"name": "r²SCAN+rVV10", "program": "dft", "known_error": "On compounds with a large volume per atom in our tests, it missed measured formation enthalpies by 0.06 eV per atom and volumes by 1.7% on average."}, "notes": ["A learned potential took the relaxation's first steps, and DFT finished it. No distortion of lower symmetry was looked for, except any that an order of spins or orbitals brings, so the crystal may be unstable against one.", "The values with spin–orbit coupling rest on a further run, with no atom moved. All the others leave it out.", "The hull is built from a list of measured and predicted phases of these elements, in the same method. Most of those were relaxed by a learned potential and then loosely by DFT, which in a few left the potential's cell as it was.", "In our tests the cohesive energies of 22 transition metals missed by 0.4 eV per atom on average, and a compound carries its elements' errors in proportion.", "The states at the Fermi level are averaged over about 0.1 eV.", "The formation energy is relative to fcc Ac, ferromagnetic fcc Ni and rhombohedral Sb.", "Actinium has no stable isotope, so this crystal is radioactive."], "values": {"formation_energy_eV_per_atom": -0.911, "energy_above_hull_meV_per_atom": 88, "cohesive_energy_eV_per_atom": 4.76, "band_gap_eV": 0.0, "states_at_fermi_level_per_eV_per_atom": 0.33, "unenhanced_sommerfeld_coefficient_mJ_per_K2_per_mol_of_atoms": 0.78, "density_g_per_cm3": 8.89, "volume_Å3_per_atom": 25.38, "magnetic_order": "none", "formation_energy_with_spin_orbit_eV_per_atom": -0.911, "band_gap_with_spin_orbit_eV": 0.0, "states_at_fermi_level_with_spin_orbit_per_eV_per_atom": 0.34, "dimensions_of_bonding": 3, "is_polar": false, "nearest_neighbours_Å": {"Ni–Sb": 2.57, "Ac–Ni": 3.4}, "neighbours": {"Ac": "6 Ni at 3.40 Å and 6 Sb at 3.40 Å", "Ni": "3 Sb at 2.57 Å and 6 Ac at 3.40 Å", "Sb": "3 Ni at 2.57 Å and 6 Ac at 3.40 Å"}, "lowest_mixture_of_other_formulas": [{"formula": "AcSb", "space_group": "Fm-3m", "share_of_atoms": 0.667, "formation_energy_eV_per_atom": -1.499, "structure_is_by_analogy": true}, {"formula": "Ni", "share_of_atoms": 0.333}], "energy_above_that_mixture_meV_per_atom": 88}, "structure": {"cell": {"a": 4.445, "c": 8.899}, "sites": [["Ac", "2a", 0, 0, 0], ["Ni", "2c", "1/3", "2/3", 0.25], ["Sb", "2d", "1/3", "2/3", 0.75]], "relaxed_in": "r²SCAN+rVV10", "before_relaxation": {"source": "a calculated one from the Alexandria database", "space_group": "P6_3/mmc", "cell": {"a": 4.481, "c": 8.926}, "sites": [["Ac", "2a", 0, 0, 0], ["Ni", "2c", "1/3", "2/3", 0.25], ["Sb", "2d", "1/3", "2/3", 0.75]]}}, "notes_on_the_results": {"notes": ["Only estimates put some other structures of this formula higher, so one may still be lower. They rest partly on a stored DFT result in the DFT code's r²SCAN, shifted by a fit to the scale of the DFT code's r²SCAN+rVV10, and partly on a structure that a learned potential relaxed, and DFT didn't. The nearest are in space groups P-6m2 and F-43m, and are estimated to lie about 15 and 165 meV per atom higher.", "The relaxed crystal is itself among the listed phases, one built by analogy with a form of LaNiSb.", "No lower state came from starting with parallel spins."]}, "run_times": {"relaxation_and_ground_state": ["The learned potential PET-OMat, first guess at the structure, which DFT may not use (6 atoms): 8 s on 4 vCPUs (AMD EPYC).", "r²SCAN+rVV10 single point, 5 runs (6 atoms): from 18 s (256 k-points, light settings) to 62 s (256 k-points, spin-polarised, light settings) on 4 vCPUs (Intel Xeon), summing to 3.0 min.", "r²SCAN+rVV10 relaxation (6 atoms, 405 k-points, 6 steps): 31 s on 16 vCPUs (Intel Xeon).", "r²SCAN+rVV10 single point with band energies (6 atoms, 405 k-points, bands at 147 k-points): 16 s on 16 vCPUs (Intel Xeon).", "r²SCAN+rVV10 single point with density of states (6 atoms, 196 k-points, 1,568-point k-mesh for the density of states): 31 s on 4 vCPUs (Intel Xeon).", "r²SCAN+rVV10+SOC single point with density of states (6 atoms, 196 k-points, 1,568-point k-mesh for the density of states): 80 s on 16 vCPUs (Intel Xeon).", "Together these used 48 vCPU-minutes."]}}